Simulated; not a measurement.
{"formula": "CaIrGa", "space_group": "Imma", "property": "Bader charges", "method": {"name": "r²SCAN, with Bader's analysis of the density", "program": "our DFT code", "known_error": "In our tests on over 100 crystals, our DFT code's and VASP's mean charges of an element differed by 0.01 e in the median, and by about 0.3 e at most, in perchlorates, where our DFT code's match a calculation with all the electrons."}, "notes": ["A Bader charge is not an oxidation state: in a salt it's usually smaller, and in an alloy it also counts how the atoms share the space.", "Our own script averages the atoms' charges, and gives any maximum of the density on a bond between two like atoms of a non-metal or metalloid to those atoms.", "Electrons between the atoms, as in an electride, count as an atom's unless the density has a maximum there.", "The values leave out spin–orbit coupling."], "caution": "The crystal's structure or ground state is in some doubt; see the notes after the results.", "values": {"mean_charges_e": {"Ca": 1.33, "Ir": -1.32, "Ga": -0.01}, "mean_basin_volumes_Å3": {"Ca": 12.7, "Ir": 24.8, "Ga": 16.8}}, "structure": {"cell": {"a": 5.357, "b": 5.689, "c": 7.127}, "sites": [["Ca", "4e", 0, 0.25, 0.6362], ["Ir", "4a", 0, 0, 0], ["Ga", "4c", 0.25, 0.25, 0.25]], "relaxed_in": "r²SCAN", "starting_structure": "a calculated one from the Alexandria database"}, "ground_state": {"method": "r²SCAN", "program": "our DFT code", "energy_above_hull_meV_per_atom": 41, "magnetic_order": "none"}, "notes_on_the_results": {"notes": ["The remaining notes are on the crystal's structure and ground state.", "The crystal lies 41 meV per atom above another structure of this formula, one from OQMD in space group Pnma."]}, "run_times": {"this_property": ["Our DFT code, r²SCAN single point with Bader charges (6 atoms, 10×10×10 k-mesh): 29 s on 4 vCPUs (AMD EPYC)."]}}